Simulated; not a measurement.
{"formula": "Pd4InAl3", "space_group": "R-3m", "property": "optical response and colour of a metal", "method": {"name": "r²SCAN", "program": "dft", "known_error": "In our tests on 21 metals, its reflectance near 633 nm missed the measured one by 4 percentage points in the median, but by 19 to 28 in copper, TiN and AuAl₂, and in an earlier test by 38 in VN."}, "notes": ["The spectrum is that of independent particles, without local fields or spin–orbit coupling. The free electrons' damping isn't calculated, but taken as 0.1 eV. The transitions between bands are smeared by 0.1 eV, and their lifetimes, which would smooth peaks and dips, are left out.", "A reflectance is a flat surface's at normal incidence, and the colour is that of its mirror reflection in daylight. They and ε are means over polarisations. The film is free-standing and has that mean ε, and the sunlight is AM1.5G. The sphere is far smaller than the wavelength, and a value for a range is a mean over photon energy. The dip is the lowest clear local minimum from 390 to 750 nm, and its place is only rough.", "The lowest plasmon is taken as the first energy at which ε₁ rises through zero with an ε₂ under 2, or under 5 if that zero is sharp. The strongest peak of energy loss can lie far higher."], "values": {"unscreened_plasma_energy_of_free_electrons_eV": 7.63, "least_unscreened_plasma_energy_over_polarisations_eV": 7.3, "polarisation_of_plasmon_and_onset": "none, as they are those of the mean ε", "lowest_plasmon_eV": 2.26, "interband_onset_eV": null, "width_of_clear_window_above_plasmon_eV": 0.0, "reflectance_percent": {"450 nm": 34, "550 nm": 29, "633 nm": 84, "650 nm": 87}, "permittivity_at_633_nm": {"ε1": -6.7, "ε2": 1.8}, "dip_in_reflectance": {"wavelength_nm": 530, "reflectance_percent": 26}, "interband_ε2": {"0.5 eV": 19, "0.75 eV": 7.4, "1 eV": 4.9, "1.25 eV": 3.0, "1.5 eV": 1.9, "2 eV": 1.1, "3 eV": 8.6, "5 eV": 5.8}, "plasmonic_quality_−ε1/ε2_at_633_nm": 3.7, "colour_CIELAB": {"L*": 71, "a*": 35, "b*": 11, "C*": 37}, "sunlight_absorbed_by_an_opaque_piece_percent": 27, "daylight_through_a_10_nm_film_percent": 67, "width_of_hyperbolic_range_eV": 0.0, "absorption_of_a_small_sphere_in_water_um2_per_um3": {"400 to 700 nm": 32, "700 to 1350 nm": 1.6}, "mean_interband_ε2_from_800_to_2500_nm": 5.8}, "structure": {"cell": {"a": 4.373, "c": 21.862}, "sites": [["Pd", "6c", 0, 0, 0.129], ["Pd", "6c", 0, 0, 0.3836], ["In", "3a", 0, 0, 0], ["Al", "3b", 0, 0, 0.5], ["Al", "6c", 0, 0, 0.2479]], "relaxed_in": "r²SCAN", "starting_structure": "a calculated one from the Alexandria database"}, "ground_state": {"method": "r²SCAN", "program": "dft", "energy_above_hull_meV_per_atom": 56, "magnetic_order": "none"}, "notes_on_the_results": {"notes": ["The free electrons' plasma energy is 7.63 eV (7.8 across c and 7.3 along c). With the transitions between bands, the lowest plasmon lies at 2.26 eV, where the mean ε₁ rises through zero and ε₂, with the free electrons' part, is 3.6. With such a loss a zero counts only if its width is under a fifth of its energy, and this one's width is 0.43 eV. By axis, the lowest plasmons are: none under 8 eV (a zero at 2.30 eV is too damped) across c and 2.19 eV along c.", "Up to 8 eV, the mean ε₂ of the transitions between bands has local peaks of 9.5 at 3.3 eV and 7.4 at 5.3 eV. It is already over 1 at 0.3 eV, the lowest energy that is looked at, so no onset is given. It is over 1 at the plasmon, so no clear window, in which it would stay under 1, opens there.", "At 633 nm, depending on the polarisation, it reflects 85% across c and 81% along c, a contrast of 4 points.", "Between 0.5 and 5 eV, a small sphere of it in water absorbs with its most prominent peak at 2.09 eV, where its cross-section for each volume is 96 μm² per μm³ and ε is −3.9 + 2.0i for the polarisation that absorbs most. The sphere's plasmon needs ε₁ near −3.5 and a small ε₂.", "From 3.56 eV to 3.95 eV, ε₁ is negative for one polarisation and positive for another, and that is the widest of several such stretches. But to count as hyperbolic it has to be larger in size than ε₂ in both, and no such range is 0.05 eV wide. Within that stretch it comes nearest at 3.75 eV, where ε is 0.63 + 9.4i across c and −0.62 + 8.8i along c."]}, "run_times": {"this_property": ["r²SCAN single point with independent-particle optics (8 atoms, 500 k-points, 107 bands, k·p interpolation between the k-points): 66 s on 4 vCPUs (AMD EPYC)."]}}